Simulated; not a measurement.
{"formula": "Sr3In2Sn", "space_group": "Cmmm", "property": "Mössbauer parameters", "of": {"nucleus": "119Sn"}, "method": {"name": "r²SCAN", "program": "dft", "known_error": "In our tests its isomer shifts missed 27 measured ones by 0.12 mm/s on average, and its splittings were typically a quarter off, and too large for tin(II)."}, "notes": ["The parameters are for atoms at rest. Velocities are for the γ ray of 23.87 keV. The splitting has the sign of eQVzz, for the excited level's tabulated quadrupole moment Q of −132 mb (Stone, IAEA, INDC(NDS)-0833, 2021).", "The isomer shift is against CaSnO₃ or SnO₂, from the density at the nucleus by a straight line that is fitted to the measured shifts of 27 sites. How well it ranks similar crystals hasn't been tested.", "Spin–orbit coupling is left out, which can move the gradients at and beside In and Sn. In our tests it moved some heavy elements' by next to nothing, and Bi's in Bi₂Se₃ by over half."], "structure": {"cell": {"a": 5.756, "b": 17.725, "c": 3.913}, "sites": [["Sr", "2a", 0, 0, 0], ["Sr", "4i", 0, 0.3405, 0], ["In", "4j", 0, 0.1814, 0.5], ["Sn", "2c", 0.5, 0, 0.5]], "relaxed_in": "r²SCAN", "starting_structure": "a calculated one from the Alexandria database"}, "values": {"sites": {"Sn": {"isomer_shift_mm_per_s": 2.15, "quadrupole_splitting_mm_per_s": -1.11, "Vzz_1e21_V_per_m2": 13.3, "asymmetry": 0.15, "Vzz_axis": "along c"}}}, "ground_state": {"method": "r²SCAN", "program": "dft", "energy_above_hull_meV_per_atom": 96, "magnetic_order": "none"}, "notes_on_the_results": {"notes": ["At Sn, a coarser mesh of k-points changes the quadrupole splitting by 0.16 mm/s.", "By Löwdin's projections, Sn's valence shell holds 1.38 s and 2.94 p electrons, of which the p orbital along the axis of Vzz holds 0.86 electrons, and the two across it 1.04 each on average. These counts move charge from anions to cations, so they compare only between sites with like neighbours, and to about 0.03 electron. In our tests an imbalance of under 0.2 electron followed the gradient poorly. In a few test crystals an s electron was worth about +3.6 mm/s of shift, and a p electron −0.4."]}, "run_times": {"this_property": ["r²SCAN single point with electric field gradients, 2 runs (6 atoms): 10 s (972 k-points) and 14 s (1,950 k-points) on 16 vCPUs (AMD EPYC).", "r²SCAN single point (6 atoms, 432 k-points): 20 s on 4 vCPUs (AMD EPYC).", "Together these used 7.7 vCPU-minutes."]}}